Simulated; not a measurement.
{"formula": "Nb2Fe3Al", "space_group": "P6_3/mmc", "property": "Bader charges", "method": {"name": "r²SCAN, with Bader's analysis of the density", "program": "our DFT code", "known_error": "In our tests on over 100 crystals, our DFT code's and VASP's mean charges of an element differed by 0.01 e in the median, and by about 0.3 e at most, in perchlorates, where our DFT code's match a calculation with all the electrons."}, "notes": ["A Bader charge is not an oxidation state: in a salt it's usually smaller, and in an alloy it also counts how the atoms share the space.", "Our own script averages the atoms' charges, and gives any maximum of the density on a bond between two like atoms of a non-metal or metalloid to those atoms.", "Electrons between the atoms, as in an electride, count as an atom's unless the density has a maximum there.", "The remaining notes are on the crystal's structure and ground state.", "r²SCAN can give a metal moments that are too large, or that the real one lacks, and can choose the wrong order."], "structure": {"cell": {"a": 4.872, "c": 8.106}, "sites": [["Nb", "4f", "1/3", "2/3", 0.0627], ["Fe", "6h", 0.8284, 0.6568, 0.25], ["Al", "2a", 0, 0, 0]], "relaxed_in": "r²SCAN", "starting_structure": "a calculated one, made by putting other elements into a structure from the Materials Project or the Crystallography Open Database and relaxing it with the learned potential PET-OMat"}, "values": {"mean_charges_e": {"Nb": 0.75, "Fe": -0.91, "Al": 1.22}, "mean_basin_volumes_Å3": {"Nb": 15.4, "Fe": 14.8, "Al": 8.1}}, "ground_state": {"method": "r²SCAN", "program": "our DFT code", "energy_above_hull_meV_per_atom": 0, "magnetic_order": "antiferromagnetic"}, "run_times": {"this_property": ["Our DFT code, r²SCAN single point with Bader charges (12 atoms, 600 k-points, spin-polarised): 47 s on 16 vCPUs (AMD EPYC)."]}}